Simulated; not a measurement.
{"material": "AlN with Mg on 25% of the cation sites and Ta on 12.5% of the cation sites, stress-free", "series": ["AlN with 12 Mg on cation sites and 6 X on cation sites, in a cell of 48 formula units, stress-free: the element X changes", "AlN with 2n Mg on cation sites and n Ta on cation sites, in a cell of 48 formula units, stress-free: the number n changes", "AlN with 12 X on cation sites and 6 Ta on cation sites, in a cell of 48 formula units, stress-free: the element X changes"], "method": "Plane-wave PAW DFT in our DFT code, with static nuclei, in a neutral periodic cell of 48 formula units, Al30Mg12Ta6N48. Structures were searched with the learned potential PET-MAD, which also proposed the steps, and relaxed on r²SCAN+rVV10's forces at the k-point (¼, ¼, ¼). Values in r²SCAN, PBEsol and LDA are each relaxed again in that functional, on its own lattice, and HSE06's are single points on the r²SCAN+rVV10 structures. Energies, gaps and charges are taken on four k-points that include Γ, after a search for lower electronic states, which also tries spin in the main method, and in the others if the gap is narrow. A gap is between the last filled and the first empty level there, a defect's included. The smooth cutoff is centred at 570 eV, or 510 eV in HSE06. The cell's size and c/a are free, and it keeps its hexagonal shape. The cations are in one fixed quasi-random arrangement. Coordinations are Hoppe's effective ones, with their weighted bond lengths. The dopants' and vacancies' sites aren't searched again in the reversed state, so it can differ in energy. Uniform reversal is a climbing elastic band on which the columns of atoms along c are held in step. The atoms are otherwise free. A barrier is its top over the starting state. That top wasn't tested for a second unstable direction, so a lower way may lie beside it. The polarisation is half the charge that a reversal moves along c, by Berry phases. Those phases, and the images' and the reversed state's energies, are at (¼, ¼, ¼). The steepest slope is the field along c at which the band's own path would run downhill throughout. Nothing is relaxed in a field, so it only estimates the intrinsic coercive field. Real films switch by nuclei and moving walls, at lower fields. The free path holds no atoms, and its barrier depends on the cell's size. It was searched with PET-MAD, on which its way between the saddles rests. The other methods have only the saddle that is highest in the main one.", "known_errors": ["The checks against measurements give mean differences, for r²SCAN+rVV10 unless another method is named. Our marks were set beforehand. A value's is in brackets, and changes between compositions or stresses have to be within 50% of their size, with 80% going the right way.", "The polarisation, against the remanent one of AlScN, AlBN, AlYN, AlGdN, GaScN and ZnMgO films: 7% off on 15 values (mark 10%); the changes are 37% off; 6 of 6 go the right way. This met our marks.", "The steepest slope of a uniform reversal's energy against its polarisation, in stress-free cells, against alloy films' coercive fields: 4.0 times as large on 9 values (mark 50%). This missed our marks. In clamped AlScN it's 6 times. Films switch by nuclei and moving walls.", "That slope's relative changes, against those of coercive fields: the changes are 39% off; 12 of 14 go the right way. This met our marks.", "Barriers have no measured values. Other dopants weren't checked, nor the effects of vacancies.", "VASP's r²SCAN+rVV10 differs by 1% on 6 barriers (of 228 meV per formula unit on average).", "In undoped crystals, on 24 barriers (of 409 meV per formula unit on average), the differences from the RPA are 3% for r²SCAN+rVV10, 4% for r²SCAN, 8% for PBEsol, 4% for LDA and 2% for HSE06.", "The free path is searched twice, the second time harder, and the lower sound one is kept. ", "Our DFT code warns that the Berry phases' mesh is coarse, but 2×2×4 k-points changed 7 polarisations by 0.2% at most.", "Another quasi-random arrangement of the dopants changed 12 uniform barriers by 4% on average, and 19 meV per formula unit at most."], "starting_state": {"r²SCAN+rVV10": {"a_A": 3.218, "c_A": 5.051, "c_over_a": 1.57, "mean_u": 0.3865, "least_and_most_buckling_of_a_column_A": [0.4, 0.7], "volume_per_cation_site_A3": 22.64, "by_element": {"Al": {"coordination": 3.9, "bond_A": 1.897, "bader_charge_e": 2.49}, "Ta": {"coordination": 3.9, "bond_A": 1.947, "bader_charge_e": 2.51}, "Mg": {"coordination": 3.9, "bond_A": 2.042, "bader_charge_e": 1.7}, "N": {"coordination": 3.8, "bond_A": 1.932, "bader_charge_e": -2.3}}}, "gap_eV": {"r²SCAN+rVV10": 1.91, "HSE06": 2.75}}, "uniform_reversal": {"by the layered hexagonal structure": {"motion": "Each buckled layer flattens, and buckles the other way.", "barrier_meV_per_formula_unit": {"r²SCAN+rVV10": 70.1, "r²SCAN": 78.5, "PBEsol": 50.8, "LDA": 45.1, "HSE06": 70.7}, "polarisation_uC_per_cm2": {"r²SCAN+rVV10": 122.3, "r²SCAN": 122.4, "PBEsol": 121.0, "LDA": 122.1}, "steepest_slope_as_a_field_there_and_back_MV_per_cm": {"r²SCAN+rVV10": [13.1, 11.8], "r²SCAN": [14.4, 13.1], "PBEsol": [10.4, 9.3], "LDA": [9.8, 8.7]}, "reversed_state's_energy_meV_per_formula_unit": {"r²SCAN+rVV10": -0.5, "r²SCAN": -0.4, "PBEsol": -0.4, "LDA": -0.6}, "r²SCAN+rVV10": {"anions'_mean_travel_against_the_cations_A": 1.147, "effective_charge_of_an_anion_over_that_travel_e": -3.01, "images": {"charge_switched_uC_per_cm2": [0.0, 8.7, 21.8, 40.5, 65.7, 91.8, 122.1, 151.5, 176.7, 202.6, 221.8, 235.5, 244.6], "energy_meV_per_formula_unit": [0.0, 9.4, 33.6, 59.5, 69.7, 63.0, 50.5, 58.6, 63.7, 54.6, 31.3, 8.6, -0.5], "largest_force_left_eV_per_A": 0.06}}, "top": {"r²SCAN+rVV10": {"a_A": 3.344, "c_A": 4.465, "c_over_a": 1.335, "mean_u": 0.45, "least_and_most_buckling_of_a_column_A": [0.15, 0.27], "volume_per_cation_site_A3": 21.62, "by_element": {"Al": {"coordination": 4.1, "bond_A": 1.928, "bader_charge_e": 2.51}, "Ta": {"coordination": 4.3, "bond_A": 1.981, "bader_charge_e": 2.54}, "Mg": {"coordination": 4.2, "bond_A": 2.053, "bader_charge_e": 1.7}, "N": {"coordination": 4.1, "bond_A": 1.961, "bader_charge_e": -2.31}}}, "gap_eV": {"r²SCAN+rVV10": 1.68, "HSE06": 2.42}}}}, "lowest_free_path_found": {"search": "PET-MAD relaxed 10 paths, towards 1 reversed state. The one that was kept, by its r²SCAN+rVV10 top, began as the route by the layered hexagonal structure, taken as a moving front. It has 2 high summits in PET-MAD, of which r²SCAN+rVV10 refined 1.", "barrier_meV_per_formula_unit": {"r²SCAN+rVV10": 59.8, "r²SCAN": 68.3, "PBEsol": 41.7, "LDA": 36.0, "HSE06": 60.4}, "r²SCAN+rVV10": {"barrier_eV_per_cell": 2.87, "barrier_over_the_lowest_uniform_one": 0.85, "columns_at_the_top": {"under a fifth of the way": 0, "on their way": 24, "over four fifths of the way": 0}}, "top": {"r²SCAN+rVV10": {"a_A": 3.348, "c_A": 4.452, "c_over_a": 1.33, "mean_u": 0.4573, "least_and_most_buckling_of_a_column_A": [-0.04, 0.32], "volume_per_cation_site_A3": 21.61, "by_element": {"Al": {"coordination": 4.1, "bond_A": 1.926, "bader_charge_e": 2.51}, "Ta": {"coordination": 4.3, "bond_A": 1.983, "bader_charge_e": 2.54}, "Mg": {"coordination": 4.3, "bond_A": 2.071, "bader_charge_e": 1.7}, "N": {"coordination": 4.1, "bond_A": 1.961, "bader_charge_e": -2.31}}}, "gap_eV": {"r²SCAN+rVV10": 1.58, "HSE06": 2.31}}}, "changes": {"from": "AlN, stress-free", "the barrier to uniform reversal by the layered hexagonal structure, in meV per formula unit": {"r²SCAN+rVV10": -156.1, "r²SCAN": -156.3, "PBEsol": -143.7, "LDA": -149.0, "HSE06": -152.9, "methods_agree_on_the_sign": "yes"}, "the barrier on the lowest free path found, in meV per formula unit": {"r²SCAN+rVV10": -35.2, "r²SCAN": -23.1, "PBEsol": -50.8, "LDA": -60.0, "HSE06": -31.6, "methods_agree_on_the_sign": "yes"}, "the polarisation that reverses by the layered hexagonal structure, in μC/cm²": {"r²SCAN+rVV10": -12.7, "r²SCAN": -12.3, "PBEsol": -12.8, "LDA": -13.9, "methods_agree_on_the_sign": "yes"}}, "r²SCAN+rVV10_structure_at_the_top_by_the_layered_hexagonal_structure": {"cell_A": [[10.033, 0.0, 0.0], [0.0, 11.585, 0.0], [0.0, 0.0, 8.93]], "fractional_positions": {"Al": "0.9967 0.0041 0.9767; 0.1706 0.2538 0.9779; 0.9895 0.0008 0.4918; 0.1600 0.2536 0.4881; 0.9952 0.1676 0.7448; 0.1557 0.4205 0.7255; 0.9951 0.6643 0.2076; 0.1678 0.9253 0.2107; 0.9939 0.4968 0.4721; 0.9892 0.6594 0.7642; 0.1637 0.9250 0.7606; 0.3369 0.1671 0.2472; 0.5076 0.4104 0.2388; 0.5114 0.2485 0.4745; 0.3366 0.4888 0.9847; 0.5049 0.7546 0.9757; 0.5032 0.9266 0.2570; 0.5074 0.9187 0.7157; 0.8276 0.2530 0.9758; 0.6643 0.1614 0.2218; 0.6747 0.0040 0.4848; 0.8275 0.2507 0.4935; 0.6723 0.1615 0.7510; 0.8386 0.4187 0.7373; 0.6646 0.4939 0.9682; 0.8282 0.9184 0.2216; 0.6750 0.4951 0.4999; 0.8315 0.7556 0.4913; 0.6750 0.6641 0.7479; 0.8325 0.9199 0.7522", "Ta": "0.9988 0.1655 0.2244; 0.1514 0.7571 0.4761; 0.3336 0.1636 0.7223; 0.3340 0.6664 0.2298; 0.3342 0.6655 0.7389; 0.6733 0.6629 0.2211", "Mg": "0.1652 0.4161 0.2443; 0.0016 0.4913 0.0010; 0.1606 0.7553 0.9856; 0.3434 0.0006 0.9890; 0.5003 0.2529 0.9901; 0.3288 0.9994 0.4728; 0.5062 0.4124 0.7301; 0.3362 0.4868 0.4792; 0.5133 0.7500 0.4848; 0.6613 0.9975 0.9825; 0.8325 0.4147 0.2336; 0.8342 0.7559 0.9738", "N": "0.9969 0.9989 0.2064; 0.1729 0.2410 0.2053; 0.9965 0.1652 0.4548; 0.1552 0.4108 0.4749; 0.0006 0.0029 0.7134; 0.1552 0.2489 0.7087; 0.0014 0.1712 0.9646; 0.1779 0.4114 0.9441; 0.9997 0.5090 0.2301; 0.1656 0.7536 0.2158; 0.9908 0.6734 0.4471; 0.1446 0.9193 0.4424; 0.9967 0.5075 0.6938; 0.1600 0.7571 0.7052; 0.0000 0.6629 0.9679; 0.1584 0.9271 0.9715; 0.3371 0.0020 0.2223; 0.4983 0.2461 0.2242; 0.3280 0.1811 0.4702; 0.5185 0.4125 0.4559; 0.3267 0.9945 0.7050; 0.5091 0.2333 0.6956; 0.3249 0.1719 0.9435; 0.4996 0.4239 0.9626; 0.3450 0.5015 0.2095; 0.5004 0.7586 0.2073; 0.3265 0.6724 0.4544; 0.5122 0.9213 0.4770; 0.3241 0.5057 0.7104; 0.5070 0.7384 0.7120; 0.3406 0.6627 0.9646; 0.4993 0.9046 0.9347; 0.6637 0.9971 0.2180; 0.8307 0.2404 0.2036; 0.6742 0.1658 0.4498; 0.8311 0.4107 0.4695; 0.6760 0.0015 0.7034; 0.8352 0.2470 0.7136; 0.6733 0.1700 0.9654; 0.8256 0.4112 0.9521; 0.6602 0.5003 0.1991; 0.8363 0.7530 0.2101; 0.6819 0.6580 0.4482; 0.8353 0.9165 0.4506; 0.6801 0.5074 0.7158; 0.8332 0.7530 0.7109; 0.6582 0.6630 0.9679; 0.8422 0.9255 0.9652"}}, "run_times": ["one route's r²SCAN+rVV10 relaxations and elastic bands in our DFT code, with starts and steps from PET-MAD (96 atoms): 1,229 s on 8 vCPUs (AMD EPYC 9755).", "a search for paths with PET-MAD, and its r²SCAN+rVV10 saddles in our DFT code, 2 runs (96 atoms): 2,416 to 5,349 s each on 16 vCPUs (AMD EPYC, Intel Xeon).", "r²SCAN+rVV10 single points in our DFT code, with a search for lower electronic states and Bader charges (96 atoms): 1,571 s on 8 vCPUs (Intel Xeon).", "the phases, bands and saddle relaxed again in r²SCAN, in our DFT code, with steps from PET-MAD (96 atoms): 1,010 s on 8 vCPUs (Intel Xeon).", "r²SCAN single points in our DFT code, with a search for lower electronic states (96 atoms): 314 s on 8 vCPUs (AMD EPYC).", "the phases, bands and saddle relaxed again in PBEsol, in our DFT code, with steps from PET-MAD (96 atoms): 450 s on 8 vCPUs (AMD EPYC).", "PBEsol single points in our DFT code, with a search for lower electronic states (96 atoms): 148 s on 8 vCPUs (Intel Xeon).", "the phases, bands and saddle relaxed again in LDA, in our DFT code, with steps from PET-MAD (96 atoms): 713 s on 8 vCPUs (Intel Xeon).", "LDA single points in our DFT code, with a search for lower electronic states (96 atoms): 251 s on 8 vCPUs (Intel Xeon).", "HSE06 single points in our DFT code, with a search for lower electronic states (96 atoms): 1,856 s on 16 vCPUs (AMD EPYC).", "r²SCAN+rVV10 single points in our DFT code, with a search for lower electronic states and Berry phases (96 atoms): 674 s on 8 vCPUs (Intel Xeon).", "r²SCAN single points in our DFT code, with a search for lower electronic states and Berry phases (96 atoms): 448 s on 8 vCPUs (AMD EPYC).", "PBEsol single points in our DFT code, with a search for lower electronic states and Berry phases (96 atoms): 159 s on 8 vCPUs (AMD EPYC).", "LDA single points in our DFT code, with a search for lower electronic states and Berry phases (96 atoms): 166 s on 8 vCPUs (Intel Xeon)."]}